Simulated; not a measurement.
{"formula": "KMo2O2Cl7", "space_group": "C2/c", "property": "magnetic ordering temperature, exchange couplings and magnons", "method": {"name": "r²SCAN+U+rVV10 (U = 2.7 eV on Mo) fit to collinear orders' energies, with a classical Monte Carlo", "program": "The DFT code and UppASD 6.0.2", "known_error": "On oxides and fluorides with a U it was mostly too low, and came within a quarter of the measured ordering temperature for 7 of 9 in our first test but only 1 of 11 in a second, where it gave 0.1 to 2 times the measured one, and it was far too high for a ferromagnetic iodide."}, "notes": ["These values belong to the calculated collinear order, which may well not be the real one, and another order would have others.", "The couplings are from the energies of collinear orders, with the relaxed crystal held. 16 runs were made, in cells of up to 48 atoms. The k-meshes have 8 to 18 points.", "The Curie–Weiss temperature is much rougher than an ordering temperature, and can have the wrong sign where couplings compete.", "With the same couplings, quantum spins S would have mean-field and Curie–Weiss temperatures (S + 1)/S times as large as these classical ones.", "With a U the couplings and magnons may still be too strong. Classical spins order too low, which can hide that in the temperature.", "The remaining notes are on the crystal's structure and ground state.", "r²SCAN+U+rVV10 can choose the wrong magnetic order, or give one to a crystal that really has none.", "A U can give moments to a compound with one d electron that really has none, as it does the metal SrVO₃, and VO₂, whose ions really pair."], "caution": "Some of these results are doubtful; see the notes after them.", "structure": {"cell": {"a": 10.948, "b": 11.439, "c": 10.179, "beta": 110.25}, "sites": [["K", "4e", 0, 0.0842, 0.25], ["Mo", "8f", 0.1167, 0.2592, 0.6621], ["O", "8f", 0.2422, 0.171, 0.2919], ["Cl", "4e", 0, 0.5908, 0.25], ["Cl", "8f", 0.0108, 0.322, 0.4334], ["Cl", "8f", 0.1352, 0.1632, 0.8793], ["Cl", "8f", 0.1621, 0.0791, 0.5815]], "relaxed_in": "r²SCAN+U+rVV10 (U = 2.7 eV on Mo)", "starting_structure": "a calculated one from the Materials Project"}, "values": {"curie_temperature_K": null}, "ground_state": {"method": "r²SCAN+U+rVV10", "program": "dft", "energy_above_hull_meV_per_atom": 0, "magnetic_order": "ferromagnetic", "kind_of_order_is_decided_in_this_method": false}, "notes_on_the_results": {"notes": ["The fit is too poor for any of the figures below to be given as a value. Such a misfit comes from couplings of more than two spins, from orbitals that are filled differently in different orders, or from longer couplings than could be fitted.", "They are fitted to E = −Σ J e·e over pairs of unit vectors, so a positive J favours parallel spins. There are 7 couplings, out to 6.8 Å, which take in those of longer bonds. Of the couplings, 5 are too small to tell from none, and taken as none. The fit misses the energies by 0.17 meV per spin, where those energies span 1.0 meV per spin. The spins are Mo 1.0 μB, by the orders' net moments.", "The chief couplings in meV, each with the first atom's number of such neighbours: Mo–Mo +0.37 (1 at 3.59 Å), +0.31 (1 at 5.11 Å).", "All of one atom's couplings add up to: Mo +0.68 meV.", "In the model this order is stable against every small turn, so no spiral, canting or other order lies lower.", "In a classical Monte Carlo (UppASD) it orders at 0.07 K, against 2.6 K in mean field. Its couplings of over a twentieth of the strongest join the spins only into chains. The Monte Carlo's figure then rests on what little holds the order together, and on the shape of the sample that was simulated, so it isn't given as a value. Whether and where the real crystal orders would also depend on quantum fluctuations and on the anisotropy, which is left out. The Curie–Weiss temperature is +2.6 K.", "Magnons, by UppASD's linear spin-wave theory without anisotropy: their band is 2.7 meV wide, and some spins twist almost freely, at least in one direction, so no stiffness is given for the long waves.", "The remaining notes are on the crystal's structure and ground state.", "The magnetic order is undecided, since the lowest states are too close to rank with confidence.", "The gap depends on the order: in r²SCAN+U+rVV10 and on the same k-points, another state, with opposed spins and no net moment, has a gap that is 0.10 eV wider.", "The gap in r²SCAN+U+rVV10 may be too narrow, but a U on Mo or W can also open a gap in a crystal that is really a metal."]}, "run_times": {"this_property": ["r²SCAN+U+rVV10 single point, 16 runs (spin-polarised): from 12 s (24 atoms, 18 k-points) to 36 s (48 atoms, 12 k-points) on 16 vCPUs, summing to 5.7 min.", "UppASD, classical Heisenberg Monte Carlo temperature scan with the model's ground state and spin waves (4 spins and 4 couplings per cell, supercells of some thousands of spins): 23 s on 16 vCPUs (AMD EPYC).", "Together these used 98 vCPU-minutes."]}}